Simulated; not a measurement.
{"material": "P-3m1 PdTe₂(0001) on Pm-3m TaIr₃(111)", "family": "joints between two conductors", "design": {"substrate": "TaIr3", "film": "PdTe2", "fit": 1}, "method": "One abrupt interface between two stoichiometric slabs in vacuum, at 0 K, with the film strained to the substrate. Indices are on the axes of each space group's standard setting. Each crystal was relaxed beforehand in r²SCAN+rVV10 in VASP. The learned potential PET-MAD ranked its faces and endings, and with D3 chose the arrangement, and but for magnetic metals and some other magnets set the film's thinning and inner displacements and each slab's far face, which DFT holds as they are. r²SCAN+rVV10 in our DFT code (PAW, 480 eV, dipole correction) relaxed up to 6 Å on each side of the interface, and the same atoms of each slab alone, for up to three pairs of endings. The values are those of the pair with the highest work of separation less the cost of its two cuts, which is the potential's less what the bare slabs gain in DFT.", "check_against_measurements": {"summary": "The works were compared with published values for 30 pairs. The 6 pairs of solid elements, whose values rest on estimated surface energies, were 0.27 J/m² off (root mean square), but the 24 of a metal on a carbide, nitride or boride, mostly measured as liquid drops and then raised by 28% (the median by which the solid metals' calculated surface energies exceed their liquids' measured surface tensions), were 1.3 J/m² too high on average, and their differences hardly beat predicting none (1.15 against 1.26 J/m²). The work functions of 41 faces, nearly all of elements, were 0.31 eV off, and 0.11 eV too low on average. Works between other compounds, and the distance, are unchecked. About a fifth of the library was added after this comparison: most of its magnets, ordered alloys and semimetals, every crystal of over 24 atoms, and those with Pr, Nd or a noble gas.", "properties": {"work of separation": {"bar": "missed, with an error in a change of 1.18 J/m², against a bar of 0.45 and 1.44 for predicting no change", "least_change_taken_as_resolved": "1.45 J/m²"}, "contact potential": {"bar": "missed, with an error in a change of 0.41 eV, against a bar of 0.30 and 0.82 for predicting no change", "least_change_taken_as_resolved": "0.45 eV"}}}, "warnings": ["Nothing tests how far the two crystals would react in time, or whether this interface could be grown. Other faces, endings or oxygen contents can give very different values."], "substrate": {"formula": "TaIr3", "space_group": "Pm-3m", "lattice_lengths_A": [3.886, 3.886, 3.886], "face": "(111)", "cells_in_the_ending": 1, "outer_planes_before_relaxing": "TaIr₃, TaIr₃ at 2.2 Å", "on_the_relaxed_bare_face": "each element's outermost atom lies at a depth of 0.0 Å for Ir and 0.0 Å for Ta", "bare_work_function_eV": 5.44}, "film": {"formula": "PdTe2", "space_group": "P-3m1", "lattice_lengths_A": [4.056, 4.056, 5.169], "face": "(0001)", "cells_in_the_ending": 1, "outer_planes_before_relaxing": "Te, Pd at 1.4 Å, Te at 2.7 Å", "on_the_relaxed_bare_face": "each element's outermost atom lies at a depth of 0.0 Å for Te and 1.3 Å for Pd", "note": "The lattice lengths are the unstrained crystal's, and the bare levels the strained film's.", "bare_work_function_eV": 4.89}, "fit": "7 cells of PdTe₂(0001) on 4 of TaIr₃(111), with [41-50] along [10-1], in 104.6 Å² and 159 atoms; the film is strained by +2.4% and +2.4% in the plane and −3.0% along its normal", "values": {"work_of_separation_J_per_m2": 2.35, "shortest_distance_across_A": 2.59, "contact_potential_eV": -0.55}, "standard_errors": {}, "definitions": {"work_of_separation_J_per_m2": "The energy to part the interface into two relaxed slabs, with the film still strained.", "shortest_distance_across_A": "The shortest distance between an atom of the substrate and one of the film.", "contact_potential_eV": "The film's work function less the substrate's, on the bare faces that join."}, "search": ["the learned potential PET-MAD, with D3's dispersion, relaxed 32 placings, and has a work of separation of 2.33 J/m² for this one", "TaIr₃ ends, before relaxing and in one cell of its face, in TaIr₃, TaIr₃ at 2.2 Å", "PdTe₂ ends, before relaxing and in one cell of its face, in Te, Pd at 1.4 Å, Te at 2.7 Å"], "other_endings": [], "bonding": "shortest distance across 2.59 Å (Te–Ir, the film's atom first); contacts within 1.17 times their covalent radii and 0.7 Å of both atoms' shortest: Te–Ir 11.5 per nm² at 2.59–2.78 Å, Te–Ta 2.9 per nm² at 2.76–2.79 Å", "structure": {"cell_A": [[10.991, 0.0, 0.0], [-5.496, 9.519, 0.0], [0.0, 0.0, 40.32]], "symbols": "Ta Ir Ir Ir Ta Ir Ir Ir Ta Ir Ir Ir Ta Ir Ir Ir Ta Ir Ir Ir Ta Ir Ir Ir Ta Ir Ir Ir Ta Ir Ir Ir Ta Ir Ir Ir Ta Ir Ir Ir Ta Ir Ir Ir Ta Ir Ir Ir Ta Ir Ir Ir Ta Ir Ir Ir Ta Ir Ir Ir Ta Ir Ir Ir Ta Ir Ir Ir Ta Ir Ir Ir Ta Ir Ir Ir Ta Ir Ir Ir Ta Ir Ir Ir Ta Ir Ir Ir Ta Ir Ir Ir Ta Ir Ir Ir Te Pd Te Te Pd Te Te Pd Te Te Pd Te Te Pd Te Te Pd Te Te Pd Te Te Pd Te Te Pd Te Te Pd Te Te Pd Te Te Pd Te Te Pd Te Te Pd Te Te Pd Te Te Pd Te Te Pd Te Te Pd Te Te Pd Te Te Pd Te Te Pd Te", "substrate_atoms": 96, "positions_from_the_learned_potential_A": [[2.75, 1.58, 7.1], [-1.36, 3.95, 7.07], [0.0, 1.61, 7.07], [1.36, 3.95, 7.07], [-0.0, 3.17, 9.19], [4.12, 0.79, 9.26], [2.75, 3.17, 9.27], [1.37, 0.79, 9.27], [2.75, 4.76, 11.51], [1.37, 2.38, 11.51], [0.0, 4.76, 11.51], [4.12, 2.38, 11.51], [2.75, 1.58, 13.71], [-1.38, 3.97, 13.75], [-0.0, 1.58, 13.75], [1.38, 3.96, 13.75], [-0.0, 3.17, 16.05], [4.14, 0.79, 16.03], [2.75, 3.18, 16.01], [1.39, 0.8, 15.98], [-5.44, 9.52, 18.16], [1.36, 2.39, 18.21], [-0.01, 4.76, 18.21], [4.12, 2.41, 18.22], [0.0, 6.34, 7.1], [-4.1, 8.71, 7.07], [-2.75, 6.37, 7.07], [-1.39, 8.71, 7.07], [-2.75, 7.93, 9.19], [1.37, 5.55, 9.26], [0.0, 7.93, 9.27], [-1.37, 5.55, 9.27], [-0.0, 9.52, 11.51], [-1.37, 7.14, 11.51], [-2.75, 9.52, 11.51], [1.37, 7.14, 11.51], [-0.0, 6.35, 13.71], [-4.12, 8.72, 13.76], [-2.75, 6.35, 13.75], [-1.37, 8.73, 13.75], [-2.74, 7.93, 16.06], [1.36, 5.56, 15.96], [-0.01, 7.95, 16.02], [-1.38, 5.55, 16.0], [8.23, 4.73, 18.15], [-1.39, 7.14, 18.21], [2.75, 0.04, 18.23], [1.36, 7.13, 18.19], [8.24, 1.58, 7.1], [4.14, 3.95, 7.07], [5.5, 1.61, 7.07], [6.85, 3.95, 7.07], [5.49, 3.17, 9.19], [9.62, 0.79, 9.26], [8.24, 3.17, 9.27], [6.87, 0.79, 9.27], [8.24, 4.76, 11.51], [6.87, 2.38, 11.51], [5.5, 4.76, 11.51], [-1.37, 2.38, 11.51], [8.24, 1.59, 13.71], [4.12, 3.96, 13.75], [5.5, 1.58, 13.75], [6.87, 3.97, 13.75], [5.49, 3.17, 16.05], [9.62, 0.78, 16.01], [8.24, 3.16, 15.98], [6.86, 0.78, 16.03], [5.49, 0.01, 18.25], [6.9, 2.37, 18.21], [5.49, 4.77, 18.18], [9.62, 2.37, 18.2], [5.5, 6.34, 7.1], [1.39, 8.71, 7.07], [2.75, 6.37, 7.07], [4.1, 8.71, 7.07], [2.75, 7.93, 9.19], [6.87, 5.55, 9.26], [5.5, 7.93, 9.27], [4.12, 5.55, 9.27], [5.5, 9.52, 11.51], [4.12, 7.14, 11.51], [2.75, 9.52, 11.51], [6.87, 7.14, 11.51], [5.5, 6.35, 13.7], [1.37, 8.73, 13.76], [2.75, 6.34, 13.75], [4.12, 8.73, 13.75], [2.75, 7.94, 16.04], [6.87, 5.55, 16.0], [5.51, 7.94, 16.0], [4.12, 5.55, 15.99], [2.72, 4.82, 18.13], [4.12, 7.13, 18.18], [2.77, 9.51, 18.22], [-4.12, 7.14, 18.19], [5.32, 6.39, 33.25], [-4.1, 8.2, 31.95], [-3.31, 5.93, 30.66], [5.32, 6.39, 28.26], [-4.1, 8.2, 26.95], [-3.31, 5.93, 25.64], [5.22, 6.39, 23.29], [-4.11, 8.14, 22.08], [-3.3, 6.03, 20.56], [1.4, 5.03, 33.25], [2.97, 6.84, 31.95], [3.76, 4.57, 30.66], [1.4, 5.03, 28.26], [2.97, 6.84, 26.95], [3.76, 4.57, 25.64], [1.46, 4.96, 23.2], [2.89, 6.89, 22.03], [4.02, 4.02, 20.4], [4.54, 2.31, 33.25], [6.11, 4.12, 31.95], [6.9, 1.85, 30.66], [4.54, 2.31, 28.26], [6.11, 4.12, 26.95], [6.9, 1.86, 25.64], [4.53, 2.27, 23.45], [6.12, 4.14, 22.07], [6.9, 1.93, 20.74], [8.46, 3.67, 33.25], [-0.96, 5.48, 31.95], [-0.17, 3.21, 30.66], [8.46, 3.67, 28.26], [-0.96, 5.48, 26.95], [-0.17, 3.21, 25.64], [8.52, 3.78, 23.29], [-0.93, 5.54, 21.95], [-0.07, 3.19, 20.38], [0.61, 0.95, 33.25], [2.18, 2.76, 31.95], [2.97, 0.49, 30.66], [0.61, 0.95, 28.26], [2.18, 2.76, 26.95], [2.97, 0.5, 25.64], [0.51, 0.87, 23.29], [2.2, 2.64, 22.01], [2.92, 0.34, 20.77], [-1.74, 7.74, 33.25], [5.32, 0.04, 31.95], [0.62, 7.29, 30.66], [-1.74, 7.75, 28.26], [5.32, 0.04, 26.95], [0.61, 7.29, 25.64], [-1.67, 7.77, 23.43], [5.33, 0.07, 21.99], [0.59, 7.35, 20.64], [2.18, 9.1, 33.25], [9.25, 1.4, 31.95], [4.54, 8.65, 30.66], [2.18, 9.11, 28.26], [9.25, 1.4, 26.95], [4.54, 8.65, 25.64], [2.13, 9.19, 23.44], [9.2, 1.44, 22.02], [4.14, 8.67, 20.43]], "relaxed_positions_A": [[2.75, 1.58, 7.1], [-1.36, 3.95, 7.07], [0.0, 1.61, 7.07], [1.36, 3.95, 7.07], [-0.0, 3.17, 9.19], [4.12, 0.79, 9.26], [2.75, 3.17, 9.27], [1.37, 0.79, 9.27], [2.75, 4.76, 11.51], [1.37, 2.38, 11.51], [0.0, 4.76, 11.51], [4.12, 2.38, 11.51], [2.75, 1.59, 13.72], [-1.37, 3.97, 13.75], [-0.0, 1.59, 13.75], [1.37, 3.96, 13.75], [-0.01, 3.17, 16.08], [4.14, 0.79, 16.03], [2.75, 3.18, 15.99], [1.38, 0.79, 15.98], [-5.46, 9.51, 18.14], [1.36, 2.39, 18.2], [-0.01, 4.75, 18.21], [4.12, 2.41, 18.24], [0.0, 6.34, 7.1], [-4.1, 8.71, 7.07], [-2.75, 6.37, 7.07], [-1.39, 8.71, 7.07], [-2.75, 7.93, 9.19], [1.37, 5.55, 9.26], [0.0, 7.93, 9.27], [-1.37, 5.55, 9.27], [0.0, 9.52, 11.51], [-1.37, 7.14, 11.51], [-2.75, 9.52, 11.51], [1.37, 7.14, 11.51], [-0.01, 6.35, 13.71], [-4.12, 8.72, 13.76], [-2.75, 6.35, 13.76], [-1.38, 8.73, 13.76], [-2.75, 7.93, 16.08], [1.36, 5.56, 15.97], [-0.02, 7.95, 16.03], [-1.39, 5.55, 16.0], [8.21, 4.72, 18.14], [-1.41, 7.13, 18.26], [2.73, 0.05, 18.23], [1.33, 7.11, 18.21], [8.24, 1.58, 7.1], [4.14, 3.95, 7.07], [5.5, 1.61, 7.07], [6.85, 3.95, 7.07], [5.49, 3.17, 9.19], [9.62, 0.79, 9.26], [8.24, 3.17, 9.27], [6.87, 0.79, 9.27], [8.24, 4.76, 11.51], [6.87, 2.38, 11.51], [5.5, 4.76, 11.51], [-1.37, 2.38, 11.51], [8.24, 1.58, 13.72], [4.12, 3.96, 13.75], [5.5, 1.58, 13.76], [6.87, 3.96, 13.75], [5.48, 3.17, 16.08], [9.62, 0.79, 15.99], [8.23, 3.16, 15.98], [6.85, 0.77, 16.02], [5.48, -0.0, 18.22], [6.9, 2.36, 18.22], [5.5, 4.77, 18.17], [9.62, 2.38, 18.2], [5.5, 6.34, 7.1], [1.39, 8.71, 7.07], [2.75, 6.37, 7.07], [4.1, 8.71, 7.07], [2.75, 7.93, 9.19], [6.87, 5.55, 9.26], [5.5, 7.93, 9.27], [4.12, 5.55, 9.27], [5.5, 9.52, 11.51], [4.12, 7.14, 11.51], [2.75, 9.52, 11.51], [6.87, 7.14, 11.51], [5.49, 6.35, 13.7], [1.37, 8.72, 13.76], [2.74, 6.35, 13.75], [4.12, 8.72, 13.75], [2.74, 7.94, 16.07], [6.87, 5.54, 15.98], [5.49, 7.94, 15.97], [4.11, 5.55, 15.98], [2.72, 4.81, 18.13], [4.12, 7.13, 18.17], [2.76, 9.5, 18.24], [-4.15, 7.14, 18.17], [5.4, 6.38, 33.3], [-4.02, 8.19, 32.0], [-3.24, 5.93, 30.71], [5.4, 6.38, 28.31], [-4.02, 8.2, 27.0], [-3.24, 5.93, 25.69], [5.4, 6.34, 23.23], [-3.97, 8.15, 22.1], [-2.95, 6.3, 20.41], [1.47, 5.02, 33.3], [3.04, 6.83, 32.0], [3.83, 4.57, 30.71], [1.47, 5.03, 28.31], [3.04, 6.84, 27.0], [3.83, 4.57, 25.69], [1.61, 4.93, 23.26], [3.02, 6.88, 22.09], [4.1, 4.09, 20.41], [4.61, 2.3, 33.3], [6.18, 4.11, 32.0], [6.97, 1.85, 30.71], [4.61, 2.31, 28.31], [6.18, 4.12, 27.0], [6.97, 1.85, 25.69], [4.51, 2.17, 23.47], [6.18, 4.05, 22.09], [6.94, 1.9, 20.77], [8.54, 3.66, 33.3], [-0.88, 5.47, 32.0], [-0.09, 3.21, 30.71], [8.54, 3.67, 28.31], [-0.88, 5.48, 27.0], [-0.1, 3.21, 25.69], [8.56, 3.78, 23.28], [-0.79, 5.51, 22.01], [-0.05, 3.18, 20.4], [0.69, 0.94, 33.3], [2.26, 2.75, 32.0], [3.05, 0.49, 30.71], [0.69, 0.95, 28.31], [2.26, 2.76, 27.0], [3.05, 0.49, 25.69], [0.56, 0.85, 23.28], [2.28, 2.64, 22.0], [3.01, 0.38, 20.79], [-1.67, 7.74, 33.3], [5.4, 0.03, 32.0], [0.69, 7.29, 30.71], [-1.67, 7.74, 28.31], [5.4, 0.04, 27.0], [0.69, 7.29, 25.69], [-1.52, 7.69, 23.45], [5.4, 0.02, 22.03], [0.78, 7.29, 20.75], [2.26, 9.1, 33.3], [9.33, 1.39, 32.0], [4.62, 8.65, 30.71], [2.26, 9.1, 28.31], [9.32, 1.4, 27.0], [4.62, 8.65, 25.69], [2.23, 9.22, 23.46], [9.25, 1.41, 22.01], [4.19, 8.62, 20.41]], "largest_force_eV_per_A": 0.035}, "run_times": ["structure search with the learned potential PET-MAD and D3 (159 atoms): 155 s on 16 vCPUs (Intel Xeon).", "r²SCAN+rVV10 relaxation of a slab in our DFT code, 3 runs (63 to 159 atoms): 122 to 432 s each on 16 vCPUs (Intel Xeon).", "r²SCAN+rVV10 single point of a slab in our DFT code (159 atoms): 484 s on 60 vCPUs (Intel Xeon).", "r²SCAN+rVV10 single point of a slab in our DFT code, 2 runs (63 to 96 atoms): 121 to 181 s each on 16 vCPUs (Intel Xeon)."]}